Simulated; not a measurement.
{"film": "amorphous Ga–Zn oxide (Ga:Zn = 1:1)", "defect": "one H in an oxygen vacancy", "method": "Plane-wave PAW DFT in VASP 6.6.1, with the potentials In_d, Ga_d_GW, Zn, O and H, at 450 eV, in a periodic amorphous cell of about 72 metal atoms, made self-consistent at the one k-point (¼, ¼, ¼). Each run begins with a rough one in PBEsol, which in a charged cell gives a BRMIX warning, as it starts from neutral atoms. Every run is a single point at a structure that r²SCAN relaxed in our DFT code, in a cell that a learned potential had quenched. A defect's structure is a minimum from a search about one site. It needn't be the lowest there, nor its charge the stable one. The cell has one defect for about 100 O, and a uniform background cancels any charge. Its O are matched to the perfect film's by the least movement, which also names any vacant site, and a distance from the defect is from the nearest of that site and its H. r²SCAN and LAK are meta-GGAs, and HSE06 is a screened hybrid. A shift is a core electron's binding energy, as XPS sees it, less its element's mean in the perfect cell. An initial-state shift has no hole, and is that of the depth of r²SCAN's 1s level, for the metals too. A shift with the hole comes from the cost in total energy of taking an electron from one atom's O 1s, In 3d, Ga 2p or Zn 2p shell and out of the cell, while the valence electrons relax, without spin, and the atoms and the other core electrons are held. That cost less the 1s level's depth is set against its mean over eight O, or two atoms of that metal, drawn at random from the perfect cell, and the difference is added to the initial-state shift. A defect's cell is aligned with the perfect one on the levels of the half of the atoms that lie furthest from the defect. The atoms described are any hydroxyl's O, the nearest metal to any H on metal and, where electrons are trapped, the nearby metal or pair of metals whose spheres gain most s electrons in r²SCAN. Beside an H, those must also match the metals that hold the electrons in our DFT code. If that leaves no O or no metal, the most changed one is added, which is that within 4 Å whose 1s level the defect moves most, up or down. In, Ga and Zn count as bonded to O within 2.65, 2.35 and 2.5 Å, and to H within 2.45, 2.2 and 2.25, and H to O within 1.3.", "film's_making": "The film is modelled by 8 cubic, periodic and stoichiometric cells of 162 atoms, with no surface and no hydrogen of their own. A learned potential cooled each from a melt, at 10 K/ps from 1,900 to 700 K, at no pressure. r²SCAN relaxed the cells to zero pressure, though a cube keeps a shear stress of about 1 GPa, and aged them: it put a vacancy (neutral, and +2) or a proton at each O, or a hydride beside each metal atom, relaxed, undid that and relaxed again, and kept any form that was over 0.04 eV lower with no O–O or metal–metal bond. A wider search can still find lower ones. A sputtered or ALD film isn't made so, and its structure may differ.", "known_errors": "An initial-state shift can have the wrong sign beside a defect: in our first 450 or so defects, r²SCAN's hole added 0.4 to 1.0 eV at a hydroxyl, and took 0.3 to 1.0 eV from a metal with trapped electrons, 0.2 ± 0.1 from a hydride's metal and 0.1 ± 0.2 from an O beside a vacancy. Beside a charged defect that was alone, with no free carriers, the shifts would be roughly 0.2 eV higher for each positive charge and lower for each negative one, which can be 100% of them, and that isn't added. The few drawn atoms leave the zero of the shifts with a hole unsure by about 0.04 eV, or 8% of a shift of 0.5 eV. In five defects' cells, a cutoff of 600 eV or four k-points moved r²SCAN's shifts by at most 0.01 eV, or 2% of their mean size. Between gases, such shifts were within about 5% of those of PySCF with all electrons, though each metal had only two or three gases. No larger cell was tried, and no second code has repeated a film.", "lab_check": "Against hydroxyls' measured O 1s shifts in eight crystalline hydroxides and oxyhydroxides, r²SCAN's were 14% (0.16 eV) off on average, mostly too small, which passes our bar of 25%. LAK's and HSE06's were 12% off. In amorphous InGaZnO₄, ZnGa₂O₄ and ZnAl₂O₄, seven separations of O 1s from a metal's line, less the same in that metal's own oxide, were 92% (0.23 eV) off in r²SCAN, which misses that bar, though the sources themselves scatter by 0.1 to 0.3 eV. The shifts of metal–metal bonds in GaSe and InSe had the right sign and were 33% too small, but are too few for a test. No shift at a vacancy or a hydride was checked.", "series": "XPS shifts: single H atoms in oxygen vacancies in amorphous Ga–Zn oxide (Ga:Zn = 1:1)", "cell": {"name": "cell 3, site 89", "atoms_with_no_defect": "Ga36 Zn36 O90", "side_Å": 12.71, "film's_density_g/cm³": 5.17}, "charge": "+1", "hydrogen_is": "H on metal", "metals_about_the_vacant_site_in_the_perfect_film": "GaZn3", "atoms_within_4_Å_of_the_defect_or_described_below,_by_their_numbers_in_this_cell,_xyz_in_Å": "the vacant site: 0.16 0.15 -0.16; H 161: 0.00 0.00 0.00; Ga 14: -0.80 -1.03 0.91; Zn 58: -0.46 2.10 0.26; Zn 36: 0.34 -0.36 -2.78; Ga 16: -2.48 0.13 -1.22; O 154: -2.62 -0.88 0.41; O 108: -2.05 1.79 -0.68; O 141: -0.38 -0.81 2.69; O 145: -1.44 -1.06 -2.22; O 107: -0.47 -2.81 0.33; O 95: -1.00 1.74 2.07; O 120: 1.96 0.94 1.98; O 147: 1.46 -1.79 -1.95; O 119: 1.09 2.96 -0.45; Zn 60: 2.56 1.98 0.37; Ga 1: 0.43 0.89 2.93; Ga 21: 1.30 -2.86 -0.44; O 73: -0.17 1.39 -3.13; O 153: 3.43 0.35 -0.22; Zn 45: 2.93 -0.69 1.39; O 83: 2.20 -2.39 1.05; Zn 42: 3.34 -0.86 -1.66; Zn 65: 0.59 3.07 -2.43", "atoms": [{"line": "O 1s of atom 141", "is": "the most changed O within 4 Å", "neighbours_(and_how_many_O_each_metal_has)": "Ga at 1.84 Å (3 O), Ga at 1.90 Å (4 O), Zn at 1.96 Å (4 O)", "from_the_defect_Å": 2.84, "in_the_perfect_film": "Ga at 1.80 Å (4 O), Zn at 1.90 Å (4 O), Ga at 1.95 Å (5 O)", "moved_from_there_Å": 0.19, "initial-state_shift_in_r²SCAN_eV": 0.23, "of_which_the_change_from_the_perfect_film_eV": 0.43, "shift_with_the_hole_eV": {"r²SCAN": 0.17, "LAK": 0.2, "HSE06": 0.19}}, {"line": "Ga 2p of atom 14", "is": "the nearest metal to an H on metal", "neighbours": "O at 1.84, 1.90 and 1.90 Å; H at 1.59 Å; nearest metal Ga at 2.95 Å", "from_the_defect_Å": 1.59, "in_the_perfect_film": "O at 1.80, 1.83, 1.90 and 1.91 Å; nearest metal Ga at 2.95 Å", "moved_from_there_Å": 0.1, "initial-state_shift_in_r²SCAN_eV": 0.65, "of_which_the_change_from_the_perfect_film_eV": 0.43, "shift_with_the_hole_eV": {"r²SCAN": 0.56, "LAK": 0.56, "HSE06": 0.58}}], "other_atoms_within_4_Å": {"columns": "the atom (and its neighbours), its distance from the defect in Å, its initial-state shift in r²SCAN, and the change in that from the perfect film, in eV", "rows": ["Zn 58 (3 O and 1 H, was 4 O) 2.10 0.71 0.68", "Zn 36 (4 O) 2.67 0.58 0.47", "Ga 16 (4 O) 2.76 -0.01 0.06", "O 154 (Ga3) 2.80 0.73 0.05", "O 108 (GaZn2) 2.80 -0.40 0.09", "O 145 (Ga2Zn) 2.85 0.16 0.17", "O 107 (Ga3) 2.86 0.79 -0.01", "O 95 (Ga2Zn) 2.88 0.11 0.29", "O 120 (GaZn2) 2.91 -0.55 0.12", "O 147 (GaZn3) 2.93 0.79 -0.13", "O 119 (Zn4) 2.98 0.62 0.19", "Zn 60 (4 O) 3.07 0.15 -0.10", "Ga 1 (4 O, was 5 O) 3.09 0.04 0.19", "Ga 21 (4 O) 3.17 0.27 -0.09", "O 73 (GaZn2) 3.24 -0.30 0.08", "O 153 (Zn4) 3.28 -0.61 -0.29", "Zn 45 (4 O) 3.28 -0.47 -0.14", "O 83 (GaZn2) 3.42 -0.27 -0.06", "Zn 42 (4 O) 3.66 -0.16 -0.11", "Zn 65 (4 O) 3.72 -0.29 0.06"]}, "initial-state_shifts_in_r²SCAN_of_the_cell's_89_O": {"mean_change_from_the_perfect_film_of_the_12_within_4_Å_eV": 0.08, "greatest_eV": {"here": 1.06, "at_the_same_sites_in_the_perfect_film": 1.06}, "number_over_+0.8_eV": {"here": 4, "at_the_same_sites_in_the_perfect_film": 5}}, "rough_addition_to_the_shifts_beside_the_defect_if_it_were_alone,_with_no_background_or_free_carriers,_as_a_point_charge_in_the_film's_calculated_static_permittivity_eV": 0.24, "mean_seconds_for_one_hole_on_16_vCPUs,_with_the_last_two_starting_from_r²SCAN's_orbitals": {"the start in PBEsol": 241, "r²SCAN": 304, "LAK": 326, "HSE06": 2604}, "run_times": ["r²SCAN ground state, with core levels and field gradients, in VASP, 2 runs (162 atoms): 385 to 497 s each on 16 vCPUs (AMD EPYC, Intel Xeon).", "single points with a core hole in r²SCAN, then LAK, then HSE06, in VASP, 2 runs (162 atoms): 3,015 to 3,940 s each on 16 vCPUs (AMD EPYC).", "LAK ground state, with core levels and field gradients, in VASP (162 atoms): 458 s on 16 vCPUs (Intel Xeon).", "HSE06 ground state, with core levels and field gradients, in VASP (162 atoms): 3,325 s on 16 vCPUs (AMD EPYC)."]}